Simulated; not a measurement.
{"formula": "Ba2InGaN", "space_group": "P2_1/m", "property": "electric field gradients and quadrupole couplings", "method": {"name": "r²SCAN+rVV10", "program": "dft", "known_error": "In our tests on 74 crystals, 83 quadrupole couplings of various elements lay typically 10% from the measured ones, and within 25% four times in five, though small ones can be far off."}, "notes": ["The gradients are for atoms at rest. Vzz is the tensor's principal value of largest size. A coupling is the size of eQVzz/h, for the isotope's tabulated quadrupole moment Q (Stone, IAEA, INDC(NDS)-0833, 2021). A site's number counts its element's sites in the structure's order.", "Spin–orbit coupling is left out, which can move the gradients at and beside In. In our tests it moved some heavy elements' by next to nothing, and Bi's in Bi₂Se₃ by over half."], "caution": "Some of these results are doubtful; see the notes after them.", "values": {"sites": {"Ba1": {"Vzz_1e21_V_per_m2": -4.2, "asymmetry": 0.33, "isotope": "137Ba", "quadrupole_coupling_size_MHz": 24.0, "highest_NQR_line_MHz": 12.2}, "Ba2": {"Vzz_1e21_V_per_m2": 6.67, "asymmetry": 0.75, "isotope": "137Ba", "quadrupole_coupling_size_MHz": 38.0, "highest_NQR_line_MHz": 20.7}, "In": {"Vzz_1e21_V_per_m2": -17.3, "asymmetry": 0.33, "isotope": "115In", "quadrupole_coupling_size_MHz": 323, "highest_NQR_line_MHz": 53.4}, "Ga": {"Vzz_1e21_V_per_m2": -14.4, "asymmetry": 0.49, "Vzz_axis": "towards a neighbouring N", "isotope": "69Ga", "quadrupole_coupling_size_MHz": 59.5, "highest_NQR_line_MHz": 30.9}, "N": {"Vzz_1e21_V_per_m2": 1.34, "asymmetry": 0.89, "isotope": "14N", "quadrupole_coupling_size_MHz": 0.662, "highest_NQR_line_MHz": 0.644}}}, "structure": {"cell": {"a": 7.656, "b": 4.179, "c": 9.708, "beta": 108.97}, "sites": [["Ba", "2e", 0.1888, 0.25, 0.3719], ["Ba", "2e", 0.1946, 0.25, 0.9631], ["In", "2e", 0.671, 0.25, 0.2997], ["Ga", "2e", 0.5643, 0.25, 0.7666], ["N", "2e", 0.8239, 0.25, 0.8345]], "relaxed_in": "r²SCAN+rVV10", "starting_structure": "a calculated one from the Alexandria database"}, "ground_state": {"method": "r²SCAN+rVV10", "program": "dft", "energy_above_hull_meV_per_atom": 46, "magnetic_order": "none"}, "notes_on_the_results": {"notes": ["By Löwdin's projections, Ga's p orbital along the axis of Vzz holds 0.66 electrons, and the two across it 0.65 each on average. These counts move charge from anions to cations, so they compare only between sites with like neighbours, and to about 0.03 electron. In our tests an imbalance of under 0.2 electron followed the gradient poorly.", "At Ba1, Ba2, In and N, a coarser mesh of k-points may change the gradient by up to a quarter, or by 0.04 × 10²¹ V/m² where it is small.", "Where the asymmetry is near 1, Vzz's sign and axis say little."]}, "run_times": {"this_property": ["r²SCAN+rVV10 single point with electric field gradients, 2 runs (10 atoms): 23 s (672 k-points) and 37 s (1,344 k-points) on 16 vCPUs (AMD EPYC).", "r²SCAN+rVV10 single point (10 atoms, 300 k-points): 19 s on 16 vCPUs (AMD EPYC).", "Together these used 21 vCPU-minutes."]}}